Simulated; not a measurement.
{"formula": "Mg2Al4Si5O18", "space_group": "Cccm", "property": "point defect", "of": {"defect": "Al on Si's site", "site": ["Si", "4a", 0, 0, 0.25]}, "method": {"name": "HSE06 supercell at one k-point, with the atoms held where r²SCAN left them after a search in PBEsol, and corrected for its size", "program": "VASP 6.6.1, with our DFT code for the band gap and the permittivities, and pydefect 0.10.1 for the correction", "known_error": "This sort of defect wasn't checked systematically, but donors' levels deeper than 0.1 eV were 0.3 eV from measured ones on average, and anion vacancies' 0.5 eV; it binds localised holes less deeply than our study in r²SCAN, by up to 2 eV in the widest gaps."}, "notes": ["Charges from +1 to −1 were calculated, in a supercell of 116 atoms whose images lie 9.7 Å apart. There, at one mean-value k-point, away from Γ, VASP relaxed nine defect structures with PBEsol, and then, with r²SCAN, the best at each charge that the defect held. A relaxation stops, often at its first step in the second functional, once it is predicted to gain under 4 meV more in the first or 8 meV in the second, and that gain is counted. One that runs out of steps may have up to 50 meV left. The size correction (after Kumagai and Oba) uses a static permittivity of 4.4 to 5.0 by axis. Of three sites it is on the one that is lowest at a charge of −1, by 0.30 and 0.37 eV in PBEsol. Its other charges were started only there, and on another site its levels may differ.", "Only the nearest neighbours are listed, so longer bonds may be left out.", "The remaining notes are on the crystal's structure and ground state.", "The gap in r²SCAN is typically 20 to 30% too narrow, by our tests."], "caution": "Some of these results are doubtful; see the notes after them.", "structure": {"cell": {"a": 9.721, "b": 17.09, "c": 9.37}, "sites": [["Mg", "8h", 0, 0.1624, 0.25], ["Al", "8k", 0.25, 0.25, 0.25], ["Al", "8l", 0.1916, 0.0508, 0], ["Si", "4a", 0, 0, 0.25], ["Si", "8l", 0.0781, 0.3071, 0], ["Si", "8l", 0.2381, 0.6355, 0], ["O", "8l", 0.0797, 0.6648, 0], ["O", "8l", 0.1851, 0.3774, 0], ["O", "8l", 0.2499, 0.5435, 0], ["O", "16m", 0.0836, 0.0625, 0.1511], ["O", "16m", 0.1028, 0.2524, 0.1413], ["O", "16m", 0.189, 0.1737, 0.3584]], "relaxed_in": "r²SCAN", "starting_structure": "a calculated one from the Materials Project"}, "values": {"host_band_gap_eV": 6.72, "stable_charges": [0, -1], "further_charges_may_be_stable": true, "transition_levels": [{"charges": "0/-1", "above_valence_band_eV": 1.14, "below_conduction_band_eV": 5.59}]}, "ground_state": {"method": "r²SCAN", "program": "our DFT code", "energy_above_hull_meV_per_atom": 0, "magnetic_order": "none"}, "notes_on_the_results": {"notes": ["VASP then ran HSE06 on two of the defect's structures and on the perfect cell, with the atoms held. Those are the states that were stable in r²SCAN or might become so, and the hybrid hasn't tested any other charge. The valence-band top is the perfect cell's highest level, moved by r²SCAN's step from its k-point to the true top, and the gap of 6.7 eV is HSE06's by our DFT code.", "As the Fermi level rises through the gap, the defect's charge goes from 0 to −1. (0/−1) lies 1.14 eV above the valence-band top and 5.59 eV below the conduction-band bottom. No positive state was found to be stable in the gap (but no starting structure put a second hole into the first one's distortion).", "Counting from the valence-band top, the study from r²SCAN's energies, in the same gap, has (0/−1) at 2.27 eV. That study's energy at a charge of 0 isn't plain r²SCAN's, whose self-interaction tends to spread a carrier. The trapped hole's energy is taken from its orbital, as calculated in the same structure without that carrier.", "At a charge of −1, it has 4 O at 1.76 Å, where Si had 4 O at 1.63 Å. At a charge of 0, with one unpaired electron and 71% of the atoms' spin on one O, it has 4 O at 1.72 to 1.86 Å, where Si had 4 O at 1.63 Å.", "With self-interaction taken out, the study in r²SCAN traps a hole 2.27 eV from the valence-band top, at a charge of 0. Methods can differ by half an eV or more on such a carrier, even on one structure.", "HSE06 often makes so wide a gap too narrow, by a few tenths of an eV or, in the widest, by over 2 eV, so levels may lie further from one edge or both than is given, and one just inside the true gap may be missed.", "The remaining notes are on the crystal's structure and ground state.", "Learned potentials relaxed some other structures of this formula and put them higher, and DFT didn't calculate them, so one may still be lower."]}, "run_times": {"this_property": ["Our DFT code, r²SCAN single point (58 atoms, 16 k-points): 33 s on 4 vCPUs (AMD EPYC).", "Our DFT code, HSE06 single point with band energies (58 atoms, 8 k-points, bands at 1 k-point): 2.2 min on 32 vCPUs (AMD EPYC).", "Our DFT code, r²SCAN single point with band energies (58 atoms, 3×3×3 k-mesh, bands at 4 k-points): 15 s on 16 vCPUs (AMD EPYC).", "Our DFT code, r²SCAN DFPT Γ-point phonons, permittivity and Born charges with their ground state (58 atoms, 16 k-points, further k-points of its own for the field's response): 4.8 min on 16 vCPUs (AMD EPYC).", "pydefect, finite-size charge corrections, 17 runs: 2 to 5 s each on 4 vCPUs, summing to 54 s.", "Its runs, timed or not, include those on the perfect crystal, and the semilocal search for the defect's structures."]}}